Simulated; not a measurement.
{"material": "monolayer InSe on Ti₂CCl₂", "family": "contacts to monolayer semiconductors", "design": {"channel": "InSe", "contact": "Ti2CCl2", "face": null}, "system": "monolayer InSe on Ti₂CCl₂", "channel": "InSe", "contact": "Ti₂CCl₂", "contact_structure": "chlorine-ended MXene", "contact_face": "(0001)", "method": "One unstrained sheet on a slab of the contact, relaxed in r²SCAN+rVV10 by our DFT code, with 0.1 eV of Gaussian smearing, from a structure that the learned potential PET-MAD had chosen and relaxed. The free sheet's HSE06 band edges, with spin–orbit shifts from r²SCAN in VASP, are placed by the electrostatic potential at the sheet's innermost atoms. The values are the cells' weighted mean.", "check_against_measurements": {"summary": "Against published spectra of 18 monolayers on clean conductors (such as those of Bruix et al.), hole barriers were 0.20 eV off (root mean square, and 0.64 at worst), and the change from one channel to another 0.13 eV off, while three monolayer transistors' electron barriers (Xing et al. and Liu et al.) were 0.16 to 0.63 eV under the calculated ones. The change from one contact to another is much less sure: in those spectra it was 0.23 eV off, no better than predicting no change (0.20), and in devices, mostly of thicker flakes that were calculated as one sheet, it was 0.34 eV off against 0.42, a gain that rests on one laboratory's series, with only 5 of 14 large calculated changes measured at half their size or more. One more measured contact gave no result, as its relaxation didn't settle. A later comparison, with one spectrum each of MoSSe, WSSe, PtTe₂, phosphorene, arsenene and PbI₂ (such as that of Sakano et al.), was worse: their hole barriers were 0.38 eV off (0.73 for phosphorene), and a change of channel 0.41 eV, against 0.73 for predicting none. Beyond those, only the dichalcogenides of Mo and W, PtSe₂, InSe and GaSe were compared. The other properties, the metallic compounds and most of the other contacts weren't.", "properties": {"electron barrier": {"bar": "missed, with an error of 0.23 eV in a change of contact in spectra, against 0.20 for predicting no change, though it met the bar in devices and, over all the spectra, for a change of channel", "least_change_taken_as_resolved": "0.45 eV"}, "hole barrier": {"bar": "missed, with an error of 0.23 eV in a change of contact in spectra, against 0.20 for predicting no change, though it met the bar in devices and, over all the spectra, for a change of channel", "least_change_taken_as_resolved": "0.45 eV"}}, "failed": {"a barrier's change between two contacts, against spectra": "an error in a change of 0.23 eV, against a bar of 0.40 and 0.20 for predicting no change, though it beat that against devices"}}, "limits": "This is an ideal, clean and static contact to an undoped sheet, unlike a metal that is evaporated straight onto one. The free sheet's edges are moved rigidly, which leaves out the contact's screening of the gap and the mixing of their states. Barriers read from transistors can be far lower. Only pure Fe, Co and Ni have spin, and no charge density wave is looked for, though a contact's free top layer can relax into one. The sheet can shift one thin slab's work function by up to about 0.3 eV.", "definitions": "The electron barrier is the sheet's conduction edge less the Fermi level, and the hole barrier the Fermi level less its valence edge. The spacing is between the two facing planes of atoms. The work of separation parts the two without letting either relax.", "free_sheet": {"structure": "GaSe type", "lattice_A": [4.007, 4.007], "ionisation_energy_eV": 6.473, "electron_affinity_eV": 4.061}, "values": {"electron_barrier_eV": 0.856, "hole_barrier_eV": 1.556, "work_function_of_slab_underside_eV": 4.865, "vacuum_level_change_on_adding_sheet_eV": 0.061, "rigid_work_of_separation_J_per_m2": 0.207, "spacing_between_outer_planes_A": 3.441}, "cells": [{"contact_thickness": "2 layers", "contact_strains": [0.0371, 0.0371], "area_A2": 125.15, "weight": 1, "values": {"electron_barrier_eV": 0.856, "hole_barrier_eV": 1.556, "work_function_of_slab_underside_eV": 4.865, "vacuum_level_change_on_adding_sheet_eV": 0.061, "rigid_work_of_separation_J_per_m2": 0.207, "spacing_between_outer_planes_A": 3.441}, "largest_force_eV_per_A": 0.008, "structure_from_learned_potential": {"cell_A": [[12.021, 0.0, 0.0], [-6.011, 10.411, 0.0], [0.0, 0.0, 36.807]], "symbols": ["In", "In", "Se", "Se", "In", "In", "Se", "Se", "In", "In", "Se", "Se", "In", "In", "Se", "Se", "In", "In", "Se", "Se", "In", "In", "Se", "Se", "In", "In", "Se", "Se", "In", "In", "Se", "Se", "In", "In", "Se", "Se", "Cl", "Cl", "Cl", "Cl", "Cl", "Cl", "Cl", "Cl", "Cl", "Cl", "Cl", "Cl", "Cl", "Ti", "Ti", "Ti", "Ti", "Ti", "Ti", "Ti", "Ti", "Ti", "Ti", "Ti", "Ti", "Ti", "C", "C", "C", "C", "C", "C", "C", "C", "C", "C", "C", "C", "C", "Ti", "Ti", "Ti", "Ti", "Ti", "Ti", "Ti", "Ti", "Ti", "Ti", "Ti", "Ti", "Ti", "Cl", "Cl", "Cl", "Cl", "Cl", "Cl", "Cl", "Cl", "Cl", "Cl", "Cl", "Cl", "Cl", "Cl", "Cl", "Cl", "Cl", "Cl", "Cl", "Cl", "Cl", "Cl", "Cl", "Cl", "Cl", "Cl", "Ti", "Ti", "Ti", "Ti", "Ti", "Ti", "Ti", "Ti", "Ti", "Ti", "Ti", "Ti", "Ti", "C", "C", "C", "C", "C", "C", "C", "C", "C", "C", "C", "C", "C", "Ti", "Ti", "Ti", "Ti", "Ti", "Ti", "Ti", "Ti", "Ti", "Ti", "Ti", "Ti", "Ti", "Cl", "Cl", "Cl", "Cl", "Cl", "Cl", "Cl", "Cl", "Cl", "Cl", "Cl", "Cl", "Cl"], "positions_A": [[-0.394, 1.291, 28.513], [-0.388, 1.29, 25.713], [-0.398, 3.604, 29.802], [-0.402, 3.605, 24.429], [-2.401, 4.76, 28.514], [-2.4, 4.757, 25.714], [-2.399, 7.071, 29.806], [-2.394, 7.071, 24.431], [-4.399, 8.232, 28.519], [-4.388, 8.229, 25.722], [-4.404, 10.545, 29.806], [-4.399, 10.538, 24.43], [3.612, 1.286, 28.519], [3.61, 1.276, 25.721], [3.609, 3.603, 29.799], [3.599, 3.592, 24.451], [1.604, 4.76, 28.513], [1.597, 4.763, 25.714], [1.608, 7.075, 29.799], [1.608, 7.088, 24.449], [-0.399, 8.232, 28.519], [-0.401, 8.234, 25.721], [-0.394, 10.544, 29.807], [-0.397, 10.542, 24.431], [7.618, 1.287, 28.515], [7.62, 1.28, 25.716], [7.62, 3.601, 29.801], [7.62, 3.59, 24.436], [5.616, 4.756, 28.515], [5.616, 4.742, 25.717], [5.616, 7.072, 29.798], [5.632, 7.064, 24.456], [3.613, 8.232, 28.514], [3.622, 8.234, 25.715], [3.614, 10.545, 29.801], [3.621, 10.548, 24.434], [-0.009, 0.001, 21.065], [3.244, 0.806, 21.068], [0.937, 3.199, 21.06], [-1.387, 5.6, 21.068], [-3.71, 8.013, 21.066], [6.479, 1.605, 21.066], [4.175, 4.012, 21.042], [1.852, 6.39, 21.043], [-0.462, 8.799, 21.068], [9.709, 2.402, 21.067], [7.394, 4.818, 21.056], [5.072, 7.212, 21.04], [2.764, 9.598, 21.057], [6.472, 8.546, 19.425], [-2.311, 9.344, 19.432], [1.39, 1.334, 19.43], [-0.922, 3.737, 19.43], [-3.236, 6.143, 19.429], [0.924, 10.142, 19.429], [4.629, 2.135, 19.426], [2.316, 4.535, 19.42], [-0.001, 6.938, 19.427], [10.171, 0.534, 19.429], [7.862, 2.938, 19.429], [5.551, 5.342, 19.418], [3.234, 7.741, 19.419], [-4.162, 9.877, 18.343], [5.085, 0.266, 18.343], [2.774, 2.667, 18.34], [0.46, 5.07, 18.34], [-1.851, 7.475, 18.343], [8.321, 1.067, 18.343], [6.011, 3.469, 18.339], [3.698, 5.872, 18.334], [1.383, 8.275, 18.339], [-0.463, 1.868, 18.343], [9.247, 4.271, 18.343], [6.936, 6.676, 18.338], [4.622, 9.077, 18.339], [-0.002, 0.002, 17.252], [3.235, 0.801, 17.253], [0.922, 3.202, 17.251], [-1.39, 5.606, 17.253], [-3.7, 8.01, 17.253], [6.472, 1.602, 17.252], [4.161, 4.003, 17.248], [1.845, 6.407, 17.248], [-0.466, 8.81, 17.253], [9.708, 2.403, 17.254], [7.398, 4.806, 17.251], [5.084, 7.21, 17.247], [2.771, 9.612, 17.251], [6.473, 8.542, 15.624], [-2.312, 9.343, 15.624], [1.387, 1.335, 15.624], [-0.925, 3.737, 15.624], [-3.236, 6.14, 15.624], [0.925, 10.144, 15.624], [4.624, 2.136, 15.624], [2.312, 4.538, 15.624], [0.0, 6.941, 15.624], [10.172, 0.534, 15.624], [7.86, 2.936, 15.624], [5.548, 5.339, 15.624], [3.236, 7.741, 15.624], [0.0, 0.0, 12.441], [3.236, 0.801, 12.441], [0.925, 3.203, 12.441], [-1.387, 5.606, 12.441], [-3.699, 8.008, 12.441], [6.473, 1.602, 12.441], [4.161, 4.004, 12.441], [1.849, 6.407, 12.441], [-0.462, 8.809, 12.441], [9.71, 2.402, 12.441], [7.398, 4.805, 12.441], [5.086, 7.208, 12.441], [2.774, 9.61, 12.441], [6.473, 8.542, 10.809], [-2.312, 9.343, 10.809], [1.387, 1.335, 10.809], [-0.925, 3.737, 10.809], [-3.236, 6.14, 10.809], [0.925, 10.144, 10.809], [4.624, 2.136, 10.809], [2.312, 4.538, 10.809], [0.0, 6.941, 10.809], [10.172, 0.534, 10.809], [7.86, 2.936, 10.809], [5.548, 5.339, 10.809], [3.236, 7.741, 10.809], [-4.161, 9.877, 9.721], [5.086, 0.267, 9.721], [2.774, 2.669, 9.721], [0.462, 5.072, 9.721], [-1.849, 7.474, 9.721], [8.322, 1.068, 9.721], [6.011, 3.47, 9.721], [3.699, 5.873, 9.721], [1.387, 8.275, 9.721], [-0.462, 1.869, 9.721], [9.247, 4.271, 9.721], [6.935, 6.674, 9.721], [4.624, 9.076, 9.721], [0.0, 0.0, 8.631], [3.236, 0.801, 8.631], [0.925, 3.203, 8.631], [-1.387, 5.606, 8.631], [-3.699, 8.008, 8.631], [6.473, 1.602, 8.631], [4.161, 4.004, 8.631], [1.849, 6.407, 8.631], [-0.462, 8.809, 8.631], [9.71, 2.402, 8.631], [7.398, 4.805, 8.631], [5.086, 7.208, 8.631], [2.774, 9.61, 8.631], [6.473, 8.542, 7.0], [-2.312, 9.343, 7.0], [1.387, 1.335, 7.0], [-0.925, 3.737, 7.0], [-3.236, 6.14, 7.0], [0.925, 10.144, 7.0], [4.624, 2.136, 7.0], [2.312, 4.538, 7.0], [0.0, 6.941, 7.0], [10.172, 0.534, 7.0], [7.86, 2.936, 7.0], [5.548, 5.339, 7.0], [3.236, 7.741, 7.0]]}, "structure_after_dft": {"cell_A": [[12.021, 0.0, 0.0], [-6.011, 10.411, 0.0], [0.0, 0.0, 36.807]], "symbols": ["In", "In", "Se", "Se", "In", "In", "Se", "Se", "In", "In", "Se", "Se", "In", "In", "Se", "Se", "In", "In", "Se", "Se", "In", "In", "Se", "Se", "In", "In", "Se", "Se", "In", "In", "Se", "Se", "In", "In", "Se", "Se", "Cl", "Cl", "Cl", "Cl", "Cl", "Cl", "Cl", "Cl", "Cl", "Cl", "Cl", "Cl", "Cl", "Ti", "Ti", "Ti", "Ti", "Ti", "Ti", "Ti", "Ti", "Ti", "Ti", "Ti", "Ti", "Ti", "C", "C", "C", "C", "C", "C", "C", "C", "C", "C", "C", "C", "C", "Ti", "Ti", "Ti", "Ti", "Ti", "Ti", "Ti", "Ti", "Ti", "Ti", "Ti", "Ti", "Ti", "Cl", "Cl", "Cl", "Cl", "Cl", "Cl", "Cl", "Cl", "Cl", "Cl", "Cl", "Cl", "Cl", "Cl", "Cl", "Cl", "Cl", "Cl", "Cl", "Cl", "Cl", "Cl", "Cl", "Cl", "Cl", "Cl", "Ti", "Ti", "Ti", "Ti", "Ti", "Ti", "Ti", "Ti", "Ti", "Ti", "Ti", "Ti", "Ti", "C", "C", "C", "C", "C", "C", "C", "C", "C", "C", "C", "C", "C", "Ti", "Ti", "Ti", "Ti", "Ti", "Ti", "Ti", "Ti", "Ti", "Ti", "Ti", "Ti", "Ti", "Cl", "Cl", "Cl", "Cl", "Cl", "Cl", "Cl", "Cl", "Cl", "Cl", "Cl", "Cl", "Cl"], "positions_A": [[-0.392, 1.29, 28.494], [-0.388, 1.294, 25.707], [-0.402, 3.601, 29.774], [-0.403, 3.608, 24.428], [-2.404, 4.757, 28.494], [-2.407, 4.757, 25.707], [-2.399, 7.066, 29.78], [-2.397, 7.071, 24.429], [-4.398, 8.229, 28.503], [-4.39, 8.23, 25.718], [-4.406, 10.542, 29.78], [-4.4, 10.538, 24.429], [3.611, 1.282, 28.503], [3.609, 1.278, 25.718], [3.605, 3.599, 29.774], [3.597, 3.596, 24.456], [1.601, 4.76, 28.502], [1.594, 4.764, 25.718], [1.607, 7.075, 29.774], [1.608, 7.086, 24.455], [-0.401, 8.23, 28.503], [-0.405, 8.235, 25.718], [-0.394, 10.542, 29.781], [-0.4, 10.541, 24.428], [7.619, 1.281, 28.496], [7.62, 1.277, 25.709], [7.62, 3.594, 29.775], [7.614, 3.588, 24.433], [5.615, 4.75, 28.504], [5.615, 4.742, 25.721], [5.618, 7.068, 29.773], [5.626, 7.063, 24.461], [3.615, 8.231, 28.503], [3.62, 8.237, 25.72], [3.616, 10.545, 29.774], [3.623, 10.545, 24.432], [-0.007, -0.001, 21.003], [3.242, 0.805, 21.006], [0.935, 3.201, 20.999], [-1.385, 5.602, 21.005], [-3.707, 8.013, 21.004], [6.476, 1.606, 21.004], [4.17, 4.011, 20.982], [1.854, 6.396, 20.982], [-0.462, 8.802, 21.006], [9.709, 2.403, 21.01], [7.395, 4.816, 20.995], [5.076, 7.21, 20.979], [2.767, 9.601, 20.996], [6.471, 8.544, 19.359], [-2.312, 9.343, 19.366], [1.388, 1.334, 19.364], [-0.924, 3.736, 19.365], [-3.237, 6.142, 19.363], [0.924, 10.143, 19.363], [4.626, 2.136, 19.36], [2.314, 4.536, 19.354], [-0.0, 6.938, 19.36], [10.17, 0.534, 19.364], [7.86, 2.938, 19.364], [5.549, 5.341, 19.352], [3.234, 7.74, 19.352], [-4.161, 9.878, 18.299], [5.086, 0.266, 18.299], [2.776, 2.667, 18.295], [0.461, 5.07, 18.296], [-1.85, 7.475, 18.299], [8.322, 1.068, 18.3], [6.013, 3.47, 18.295], [3.699, 5.872, 18.288], [1.384, 8.275, 18.295], [-0.462, 1.868, 18.3], [9.248, 4.272, 18.3], [6.937, 6.676, 18.294], [4.622, 9.078, 18.294], [-0.0, 0.001, 17.234], [3.237, 0.8, 17.235], [0.924, 3.201, 17.233], [-1.388, 5.605, 17.234], [-3.698, 8.009, 17.234], [6.474, 1.601, 17.234], [4.162, 4.003, 17.229], [1.848, 6.406, 17.229], [-0.464, 8.809, 17.235], [9.71, 2.403, 17.236], [7.4, 4.805, 17.232], [5.086, 7.209, 17.228], [2.773, 9.612, 17.232], [6.473, 8.542, 15.595], [-2.312, 9.343, 15.595], [1.387, 1.335, 15.595], [-0.925, 3.737, 15.595], [-3.236, 6.14, 15.595], [0.925, 10.144, 15.595], [4.624, 2.136, 15.595], [2.312, 4.538, 15.595], [0.0, 6.941, 15.595], [10.172, 0.534, 15.595], [7.86, 2.936, 15.595], [5.548, 5.339, 15.595], [3.236, 7.741, 15.595], [0.0, 0.0, 12.468], [3.236, 0.801, 12.468], [0.925, 3.203, 12.468], [-1.387, 5.606, 12.468], [-3.699, 8.008, 12.468], [6.473, 1.602, 12.468], [4.161, 4.004, 12.468], [1.849, 6.407, 12.468], [-0.462, 8.809, 12.468], [9.71, 2.402, 12.468], [7.398, 4.805, 12.468], [5.086, 7.208, 12.468], [2.774, 9.61, 12.468], [6.473, 8.542, 10.829], [-2.312, 9.343, 10.829], [1.387, 1.335, 10.829], [-0.925, 3.737, 10.829], [-3.236, 6.14, 10.829], [0.925, 10.144, 10.829], [4.624, 2.136, 10.829], [2.312, 4.538, 10.829], [0.0, 6.941, 10.829], [10.172, 0.534, 10.829], [7.86, 2.936, 10.829], [5.548, 5.339, 10.829], [3.236, 7.741, 10.829], [-4.161, 9.877, 9.766], [5.086, 0.267, 9.766], [2.774, 2.669, 9.766], [0.462, 5.072, 9.766], [-1.849, 7.474, 9.766], [8.322, 1.068, 9.766], [6.011, 3.47, 9.766], [3.699, 5.873, 9.766], [1.387, 8.275, 9.766], [-0.462, 1.869, 9.766], [9.247, 4.271, 9.766], [6.935, 6.674, 9.766], [4.624, 9.076, 9.766], [0.0, 0.0, 8.702], [3.236, 0.801, 8.702], [0.925, 3.203, 8.702], [-1.387, 5.606, 8.702], [-3.699, 8.008, 8.702], [6.473, 1.602, 8.702], [4.161, 4.004, 8.702], [1.849, 6.407, 8.702], [-0.462, 8.809, 8.702], [9.71, 2.402, 8.702], [7.398, 4.805, 8.702], [5.086, 7.208, 8.702], [2.774, 9.61, 8.702], [6.473, 8.542, 7.064], [-2.312, 9.343, 7.064], [1.387, 1.335, 7.064], [-0.925, 3.737, 7.064], [-3.236, 6.14, 7.064], [0.925, 10.144, 7.064], [4.624, 2.136, 7.064], [2.312, 4.538, 7.064], [0.0, 6.941, 7.064], [10.172, 0.534, 7.064], [7.86, 2.936, 7.064], [5.548, 5.339, 7.064], [3.236, 7.741, 7.064]]}}], "run_times": ["starting structure from the learned potential PET-MAD (166 atoms): 46 s on 16 vCPUs (AMD EPYC).", "r²SCAN+rVV10 relaxation in our DFT code (166 atoms): 496 s on 60 vCPUs (AMD EPYC).", "r²SCAN+rVV10 single point in our DFT code (166 atoms): 417 s on 60 vCPUs (AMD EPYC).", "r²SCAN+rVV10 single points on the whole and its two parts in our DFT code (166 atoms): 717 s on 60 vCPUs (AMD EPYC)."]}